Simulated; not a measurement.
{"formula": "Ca2Pt4InSn3", "space_group": "P-4m2", "property": "Bader charges", "method": {"name": "r²SCAN, with Bader's analysis of the density", "program": "our DFT code", "known_error": "In our tests on over 100 crystals, our DFT code's and VASP's mean charges of an element differed by 0.01 e in the median, and by about 0.3 e at most, in perchlorates, where our DFT code's match a calculation with all the electrons."}, "notes": ["Sites are numbered by element in the order of the structure's list, and are given only where an element's atoms differ by 0.05 e or more.", "A Bader charge is not an oxidation state: in a salt it's usually smaller, and in an alloy it also counts how the atoms share the space.", "Our own script averages the atoms' charges, and gives any maximum of the density on a bond between two like atoms of a non-metal or metalloid to those atoms.", "Electrons between the atoms, as in an electride, count as an atom's unless the density has a maximum there.", "The values leave out spin–orbit coupling."], "values": {"mean_charges_e": {"Ca": 1.48, "Pt": -1.28, "In": 0.56, "Sn": 0.53}, "charges_of_unlike_sites_e": {"Pt1": -1.04, "Pt2": -1.05, "Pt3": -1.51, "Sn1": 0.47, "Sn2": 0.56}, "mean_basin_volumes_Å3": {"Ca": 14.9, "Pt": 27.5, "In": 19.6, "Sn": 21.1}}, "structure": {"cell": {"a": 4.501, "c": 10.978}, "sites": [["Ca", "2g", 0, 0.5, 0.2434], ["Pt", "1a", 0, 0, 0], ["Pt", "1b", 0.5, 0.5, 0], ["Pt", "2g", 0, 0.5, 0.6361], ["In", "1c", 0.5, 0.5, 0.5], ["Sn", "1d", 0, 0, 0.5], ["Sn", "2g", 0, 0.5, 0.8717]], "relaxed_in": "r²SCAN", "starting_structure": "a calculated one from the Alexandria database"}, "ground_state": {"method": "r²SCAN", "program": "our DFT code", "energy_above_hull_meV_per_atom": 53, "magnetic_order": "none"}, "run_times": {"this_property": ["Our DFT code, r²SCAN single point with Bader charges (10 atoms, 384 k-points): 72 s on 4 vCPUs (Intel Xeon)."]}}